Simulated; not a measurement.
{"title": "Cl* → Cl(g), at a surface Al atom on otherwise H-covered AlN(0001)-2×2 with N adatoms", "sort": "desorption of a radical", "process": "epitaxy on AlN from the vapour, or its doping, pretreatment or contamination", "equation": "Cl* → Cl(g)", "surface": "H-covered AlN(0001)-2×2 with N adatoms: the face that ends in Al, with one adatom over a hollow and one rest atom in each 2×2 unit. Each dangling bond bears H, except at the reacting site. The site is an adatom and the nearest rest atom (N and Al), of which the first bears H and the second Cl. The step takes place at the second of those two atoms. In the equation, * marks a group on the surface.", "series": [{"series": "desorption of a radical, as the reaction changes (crystal: AlN; face: (0001)-2×2 with N adatoms; cover of the other sites: H; other atom's group: H)", "what_changes": "the reaction", "here": "Cl* → Cl(g), at a surface Al atom"}, {"series": "desorption of a radical, as the crystal changes (reaction: Cl* → Cl(g); face: (0001)-2×2 with N adatoms; cover of the other sites: H; other atom's group: H)", "what_changes": "the crystal", "here": "AlN, at a surface Al atom"}, {"series": "desorption of a radical, as the face changes (reaction: Cl* → Cl(g); crystal: AlN; cover of the other sites: H; other atom's group: H)", "what_changes": "the face", "here": "(0001)-2×2 with N adatoms, at a surface Al atom"}], "method": {"slab": "The slab has 8 atomic layers, and was built at the bulk's r²SCAN+rVV10 lattice constants. Its lowest two layers are held, as is the underside's ending of H on three dangling bonds in four and BF₃ on the fourth. The top's reconstruction and cover were chosen, and weren't tested against others. For this record DFT relaxed all but the 45 held atoms of the slab's 126 (Al₄₈B₃N₅₁H₁₄ClF₉), in a periodic cell of 10.75 by 10.75 Å at 120° (1.00 nm²) that is 25 Å high.", "dft": "Plane-wave PAW DFT in our DFT code, with a cutoff of 570 eV (around which the plane waves fade out), a 2×2 mesh of k-points shifted from Γ by 0.5 and 0.5 of a step, Gaussian smearing of 0.02 eV and a dipole correction. Each gas is one molecule in a box, at the same cutoff. Structures were converged on r²SCAN+rVV10's own forces, to 0.03 eV/Å unless a doubt says otherwise, by our optimiser, in which a learned potential only chooses the next point. Each energy is then a single point with a search for lower electronic states, magnetic ones included. The values in HSE06-D3(BJ), rev-vdW-DF2, RPBE and ωB97M-V are such single points on r²SCAN+rVV10's structures, and not those methods' own minima or saddles. RPBE has no dispersion term, so can put a state that dispersion binds, as it does a large adsorbed molecule, far too high.", "search": "Where a state's sites or forms were searched, that was done with the potential PET-MAD (PET-MAD-S 1.6, learned from r²SCAN without spin), with D3(BJ) added. DFT relaxed the lowest few, and its lowest is given, passing over any that were seen to have split or swapped atoms. A lower form may exist."}, "known_errors": ["Too few measurements were found to check this sort of step. Against the measured barrier to methyl's desorption from GaAs(001), whose face and coverage needn't be ours, r²SCAN+rVV10 was 0.37 eV too low (19% of its size). On the same structures the error was 0.26 eV (13%) in HSE06-D3(BJ), 0.36 eV (18%) in rev-vdW-DF2, 0.74 eV (38%) in RPBE.", "On our structures, mostly of non-metals, VASP's single points repeated 133 of r²SCAN+rVV10's barriers to 0.008 eV on average (1% of their mean size), and 159 reaction energies to 0.012 eV (1%). A finer k-mesh moved such values by under 0.01 eV on average (under 1%), and by 0.17 eV at most.", "Energies are electronic ones, extrapolated to no smearing, with no zero-point, thermal or entropy terms and no spin–orbit coupling. They hold for this slab and coverage, and the slab's size wasn't varied for this case."], "values": [{"quantity": "desorption energy", "definition": "The energy that it takes to break the Al–Cl bond and carry the radical to the gas, with the surface relaxed before and after. No path between the two was calculated.", "eV": {"r²SCAN+rVV10": 5.66, "HSE06-D3(BJ)": 5.73, "rev-vdW-DF2": 5.5, "RPBE": 5.02, "ωB97M-V": 5.95}, "agreement": "The slab's 4 methods with dispersion agree on the sign, and span 0.45 eV, or 8% of r²SCAN+rVV10's value. RPBE, without dispersion, has the same sign as r²SCAN+rVV10."}], "states": {"about": "All of these are r²SCAN+rVV10's, unless a key names another method. An atom's number is its place in the cell, and a bonded neighbour is any atom within about 1.3 times the sum of the covalent radii, which at a saddle can be a mere contact. Atoms' moments are Hirshfeld's. A slab's gap and edges are those of the whole thin slab at its k-points, surface states and underside included, so they aren't the material's own. Those points omit Γ, so they can overstate even the slab's gap, and serve only to compare states. The dipole is the whole cell's, and is positive where its positive end is on top.", "each": [{"state": "the surface before", "formula": "Al₄₈B₃N₅₁H₁₄ClF₉", "forms_relaxed_by_dft": 2, "bonded_neighbours_Å": {"Al3": "N17 1.84, N15 1.85, N13 1.85, Cl126 2.20", "Cl126": "Al3 2.20"}, "bader_charges_e": {"Al3": 2.5, "Cl126": -0.86}, "gap_eV": {"r²SCAN+rVV10": 4.31, "HSE06-D3(BJ)": 5.05}, "band_edges_from_the_vacuum_eV": {"r²SCAN+rVV10": {"highest_filled": -6.55, "lowest_empty": -2.25}, "HSE06-D3(BJ)": {"highest_filled": -7.09, "lowest_empty": -2.04}}, "dipole_e_Å": 0.98, "positions_Å": "Al3 0.90 1.55 15.94; N13 1.78 0.03 15.38; N15 -0.86 1.55 15.38; N17 1.78 3.08 15.39; Cl126 0.89 1.55 18.14"}, {"state": "the surface after", "formula": "Al₄₈B₃N₅₁H₁₄F₉", "forms_relaxed_by_dft": 2, "bonded_neighbours_Å": {"Al3": "N17 1.86, N15 1.86, N13 1.86"}, "bader_charges_e": {"Al3": 1.86}, "moments_muB": {"cell": 1.0, "Al3": 0.47}, "gap_eV": {"r²SCAN+rVV10": 1.24, "HSE06-D3(BJ)": 1.6}, "band_edges_from_the_vacuum_eV": {"r²SCAN+rVV10": {"highest_filled": -3.7, "lowest_empty": -2.46}, "HSE06-D3(BJ)": {"highest_filled": -3.85, "lowest_empty": -2.25}}, "dipole_e_Å": 1.1, "positions_Å": "Al3 0.90 1.55 15.99; N13 1.78 0.03 15.38; N15 -0.86 1.55 15.38; N17 1.78 3.08 15.39"}, {"state": "Cl in the gas", "formula": "Cl", "bonded_neighbours_Å": {"Cl1": "none"}, "bader_charges_e": {"Cl1": 0.0}, "moments_muB": {"molecule": 1.0, "Cl1": 1.0}}]}, "run_times": ["relaxations with the learned potential PET-MAD and D3(BJ), 2 runs (125 to 126 atoms): 36 to 37 s each on 8 vCPUs (AMD EPYC).", "r²SCAN+rVV10 relaxation in our DFT code, with the learned potential PET-MAD choosing the steps, 4 runs (125 to 126 atoms): 79 to 734 s each on 16 vCPUs (AMD EPYC, Intel Xeon).", "r²SCAN+rVV10 single point in our DFT code, with a search for lower electronic states, 4 runs (125 to 126 atoms): 146 to 465 s each on 16 vCPUs (AMD EPYC, Intel Xeon).", "rev-vdW-DF2 single point in our DFT code, with a search for lower electronic states, 2 runs (125 to 126 atoms): 60 to 181 s each on 16 vCPUs (AMD EPYC, Intel Xeon).", "RPBE single point in our DFT code, with a search for lower electronic states, 2 runs (125 to 126 atoms): 79 to 99 s each on 16 vCPUs (AMD EPYC, Intel Xeon).", "HSE06-D3(BJ) single point in our DFT code, with a search for lower electronic states, 2 runs (125 to 126 atoms): 503 to 765 s each on 16 vCPUs (AMD EPYC, Intel Xeon).", "ωB97M-V single point in our DFT code, with a search for lower electronic states, 2 runs (125 to 126 atoms): 1,895 to 2,704 s each on 16 vCPUs (AMD EPYC, Intel Xeon).", "r²SCAN+rVV10 relaxation of a molecule in our DFT code, with the learned potential PET-MAD choosing the steps (1 atoms): 111 s on 8 vCPUs (AMD EPYC).", "r²SCAN+rVV10 single point of a molecule in our DFT code, with a search for lower electronic states (1 atoms): 141 s on 8 vCPUs (AMD EPYC).", "rev-vdW-DF2 single point of a molecule in our DFT code, with a search for lower electronic states (1 atoms): 153 s on 8 vCPUs (AMD EPYC).", "RPBE single point of a molecule in our DFT code, with a search for lower electronic states (1 atoms): 48 s on 8 vCPUs (AMD EPYC).", "HSE06-D3(BJ) single point of a molecule in our DFT code, with a search for lower electronic states (1 atoms): 50 s on 8 vCPUs (AMD EPYC).", "ωB97M-V single point of a molecule in our DFT code, with a search for lower electronic states (1 atoms): 233 s on 8 vCPUs (AMD EPYC)."]}